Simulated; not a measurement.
{"property": "core-level binding energies and their shifts (XPS)", "surface": "bare NiAl(110)", "species": "WOCl4 (tetrachlorooxotungsten), adsorbed whole. Its W is bonded to 1 Ni of the surface; 3 of its Cl are each bonded to 1 Al of the surface; its O is bonded to 1 Al of the surface.", "structure_from": "r²SCAN+rVV10 in our DFT code relaxed it, after a search with a learned potential. It's the lowest structure found in which the adsorbate stays whole, and its reactions, which may lead lower, weren't searched for. In that functional it lies at -2.51 eV from the clean slab and the free adsorbate.", "series": ["Core levels after adsorption of compounds of W on bare NiAl(110), changing the ligands", "Core levels after adsorption of WOCl4 on bare silicides and aluminides, changing the compound"], "slab": "The slab was cut from the bulk crystal, with 4 atomic layers. The lowest 2 are held at the bulk's places. Here its cell has 32 Ni, 32 Al, W, O and 4 Cl in all, on 0.92 nm², which makes 1.08 of the added species per nm².", "definition": "A binding energy is the energy that takes one electron out of that atom's core shell, with the other electrons relaxed and the nuclei held, as in the main line of an X-ray photoelectron spectrum (XPS). It counts from the Fermi level. For a shift from a gas, the clean face's work function is added. A shift is this line less the other, so that a positive one is a higher binding energy. Its initial-state part is the change in the depth of the shell's Kohn–Sham level without a hole, and its final-state part is the rest, which is negative where the hole is better screened. Satellites, multiplets and vibrations are left out.", "method": "Plane-wave PAW DFT in VASP 6.6.1, in r²SCAN, RPBE and PBEsol, all on that one structure, with a cutoff of 450 eV, real-space projectors, Gaussian smearing of 0.15 eV, a Γ-centred 3×3 mesh, and the Coulomb kernel cut off across the vacuum. The PAW files are Ni, Al_GW, W_sv_GW, O and Cl_GW. Each energy is the difference of two self-consistent total energies, with and without the hole (ΔSCF). The hole is spherical and has no spin, and the rest of the core is frozen. The runs are spin-polarised, with a free moment. The electron goes to the Fermi level. Our own classical correction, for a charge and its mirror image with the calculated dipole, takes out the repulsion of the hole's periodic images. Charges are Bader's, from critic2, and count the hole's own. They're only a rough guide to a shift, since a hole makes its atom's basin swell, and the border between two atoms of one element moves easily. So a species' gain of Bader electrons overstates what the hole draws from the slab, most of all where its atom is bonded to the surface. A bond here is a distance within about 0.4 Å of the sum of two covalent radii.", "scale": "The calculation gives only differences, so each functional is made to match one measured line of each element, which no shift depends on: W 4f7/2 at 31.4 eV from the Fermi level in tungsten (as given by the X-Ray Data Booklet); Cl 2p3/2 at 207.39 eV in HCl gas (as given by Beach, 1985); O 1s at 539.9 eV in H2O gas (as given by Ozaki et al., 2016); Ni 2p3/2 at 852.8 eV from the Fermi level in NiAl (as given by Hsu et al., 1988); Al 2p3/2 at 72.7 eV from the Fermi level in aluminium (as given by Preobrajenski et al., 2021).", "known_errors": "Our lab check was on faces of metals, clean and with atoms or small molecules. r²SCAN missed 19 measured shifts of the substrate's own top atoms by 0.07 eV on average, or 20% of their mean size (RPBE by 0.06 eV and PBEsol by 0.06 eV), and by 0.1 at most, and had the right sign in 15 of the 15 of 0.2 eV or more. It missed 34 binding energies by 0.20 eV on average, or 0.05% (RPBE by 0.26 eV and PBEsol by 0.27 eV), and by 0.7 at most. In a change of those from one species or surface to another it missed by 0.29 eV, or 23% of the changes' mean size. That met our own marks. It had no case like this one, with such a species on this sort of substrate, so these values' errors may be larger. A transition metal's own line in a compound is less sure: r²SCAN missed 6 measured shifts of Ti, Cr, Fe and Co between gases by 0.45 eV on average, or 18% (HSE06 by 0.30 eV). The scale of W and Al is set in a metallic crystal, and carries over to other materials less well. On such scales r²SCAN's binding energies of gases were off from measurements by -0.1 to +0.1 eV for Sn, -1.2 to -0.3 eV for Ti, -1.1 to -0.3 eV for Cr, +0.3 to +0.4 eV for Fe and +0.2 to +0.9 eV for Co (at most 0.3%), and no other element was tested. A distance between such a line and another element's has that error too, and shifts between like compounds should be surer. On the molecules by which we chose the PAW files, r²SCAN's shifts differed on average from those of all-electron PySCF, whose whole core relaxes, by 0.07 eV for W (1%; 4 molecules; 0.03 eV in the final-state part alone), 0.09 eV for Cl (3%; 7 molecules; 0.03 eV in the final-state part alone), 0.03 eV for O (2%; 8 molecules; 0.05 eV in the final-state part alone), 0.08 eV for Ni (8%; 3 molecules; 0.23 eV in the final-state part alone) and 0.15 eV for Al (6%; 6 molecules; 0.09 eV in the final-state part alone). In tests on Al, Cu or Ru, a line moved by 0.02 eV on average and 0.07 at most with the holes twice as far apart, at the same coverage (6 holes, in PBEsol); by 0.01 eV on average and 0.02 at most with a finer k-mesh (6 holes, in PBEsol); by 0.04 eV on average and 0.14 at most with a cutoff of 600 eV and exact projectors (6 holes, in r²SCAN). At the top of a tall species the holes' distance moved one by 0.11 eV. No thicker slab of a metal was tested. No shift of a surface species from a free molecule was checked against measurements, and such a one also has the error of the face's vacuum level. The lines are for this coverage, and include the field of the species in the other cells. In three PBEsol tests outside metals, a quarter of the coverage moved a line by 0.14 to 0.37 eV, or 14 to 27% of the species' change to the vacuum level. A line also depends on its structure: bonds 0.02 Å shorter moved one molecule's Hf 4f by 0.22 eV.", "doubts_on_the_structure": ["It counts as whole, but has 1 W–Cl bond stretched by over 18%, and so has gone part of the way to a reaction."], "not_calculated": "The lines of 1 further sort of atom in or beside the species.", "substrate": {"about": "Its own lines are of a hole in a supercell of 128 atoms of the bulk crystal, at the slab's calculated lattice. The scales' crystals have lattices of their own, so even a pure metal's line can differ a little from the one that sets its scale.", "binding_energy_eV": {"Ni 2p3/2": {"r²SCAN": 852.87, "RPBE": 852.87, "PBEsol": 852.87}, "Al 2p3/2": {"r²SCAN": 72.42, "RPBE": 72.48, "PBEsol": 72.46}}, "clean_face's_work_function_eV": {"r²SCAN": 4.83, "RPBE": 4.62, "PBEsol": 4.81}, "work_function_with_the_species_in_r²SCAN_eV": 5.53}, "lines": [{"line": "W 4f7/2", "atom": "W1", "which_is": "W in WOCl4, bonded to O and 4 Cl, and to Ni of the surface", "atoms_like_it_with_itself": 1, "bond_lengths_ang": {"O": [1.76], "Cl": [2.32, 2.41, 2.43, 2.72], "surface Ni": [2.51]}, "height_over_the_clean_face's_outermost_heavy_atom_ang": 2.3, "binding_energy_eV": {"r²SCAN": 32.87, "RPBE": 32.76, "PBEsol": 32.74}, "shifts": [{"from": "free WOCl4's W bonded to O and 4 Cl", "eV": {"r²SCAN": -5.19, "RPBE": -5.04, "PBEsol": -4.86}, "initial-state_part_in_r²SCAN_eV": -1.74, "final-state_part_in_r²SCAN_eV": -3.45}], "in_r²SCAN": {"bader_charge_without_and_with_the_hole_e": [1.99, 1.55], "species'_gain_of_bader_electrons_with_the_hole": 1.17, "correction_for_the_hole's_images_already_included_eV": 0.0}}, {"line": "Cl 2p3/2", "atom": "Cl2", "which_is": "Cl in WOCl4, bonded to W, and to Al of the surface", "atoms_like_it_with_itself": 1, "bond_lengths_ang": {"W": [2.72], "surface Al": [2.27]}, "height_over_the_clean_face's_outermost_heavy_atom_ang": 2.4, "binding_energy_eV": {"r²SCAN": 198.36, "RPBE": 198.39, "PBEsol": 198.44}, "shifts": [{"from": "free WOCl4's Cl bonded to W", "eV": {"r²SCAN": -2.83, "RPBE": -2.9, "PBEsol": -2.77}, "initial-state_part_in_r²SCAN_eV": -0.64, "final-state_part_in_r²SCAN_eV": -2.19}], "in_r²SCAN": {"bader_charge_without_and_with_the_hole_e": [-0.76, -0.1], "species'_gain_of_bader_electrons_with_the_hole": 0.54, "correction_for_the_hole's_images_already_included_eV": -0.01}}, {"line": "Cl 2p3/2", "atom": "Cl3", "which_is": "Cl in WOCl4, bonded to W, and to Al of the surface", "atoms_like_it_with_itself": 2, "bond_lengths_ang": {"W": [2.43], "surface Al": [2.34]}, "height_over_the_clean_face's_outermost_heavy_atom_ang": 2.4, "binding_energy_eV": {"r²SCAN": 198.92, "RPBE": 198.97, "PBEsol": 199.01}, "shifts": [{"from": "free WOCl4's Cl bonded to W", "eV": {"r²SCAN": -2.26, "RPBE": -2.31, "PBEsol": -2.2}, "initial-state_part_in_r²SCAN_eV": -0.02, "final-state_part_in_r²SCAN_eV": -2.24}], "in_r²SCAN": {"bader_charge_without_and_with_the_hole_e": [-0.69, -0.08], "species'_gain_of_bader_electrons_with_the_hole": 0.62, "range_of_the_like_atoms'_initial-state_shifts_from_this_one_eV": [0.0, 0.1], "correction_for_the_hole's_images_already_included_eV": -0.01}}, {"line": "O 1s", "atom": "O4", "which_is": "O in WOCl4, bonded to W, and to Al of the surface", "atoms_like_it_with_itself": 1, "bond_lengths_ang": {"W": [1.76], "surface Al": [1.92]}, "height_over_the_clean_face's_outermost_heavy_atom_ang": 2.0, "binding_energy_eV": {"r²SCAN": 530.49, "RPBE": 530.68, "PBEsol": 530.91}, "shifts": [{"from": "free WOCl4's O bonded to W", "eV": {"r²SCAN": -3.53, "RPBE": -3.37, "PBEsol": -3.15}, "initial-state_part_in_r²SCAN_eV": -0.82, "final-state_part_in_r²SCAN_eV": -2.71}], "in_r²SCAN": {"bader_charge_without_and_with_the_hole_e": [-1.11, -0.77], "species'_gain_of_bader_electrons_with_the_hole": 0.86, "correction_for_the_hole's_images_already_included_eV": 0.0}}, {"line": "Cl 2p3/2", "atom": "Cl5", "which_is": "Cl in WOCl4, bonded to W", "atoms_like_it_with_itself": 1, "bond_lengths_ang": {"W": [2.32]}, "height_over_the_clean_face's_outermost_heavy_atom_ang": 4.6, "doubt": "The hole draws much of an electron from the slab, although it lies over 4 Å above the surface. That state may be weak in a spectrum, whose main line would then lie higher.", "binding_energy_eV": {"r²SCAN": 197.78, "RPBE": 197.9, "PBEsol": 197.95}, "shifts": [{"from": "free WOCl4's Cl bonded to W", "eV": {"r²SCAN": -3.4, "RPBE": -3.38, "PBEsol": -3.26}, "initial-state_part_in_r²SCAN_eV": -1.23, "final-state_part_in_r²SCAN_eV": -2.17}], "in_r²SCAN": {"bader_charge_without_and_with_the_hole_e": [-0.49, 0.03], "species'_gain_of_bader_electrons_with_the_hole": 0.86, "correction_for_the_hole's_images_already_included_eV": -0.12}}, {"line": "Ni 2p3/2", "atom": "Ni6", "which_is": "surface Ni bonded to 6 Al and 4 Ni, and to W of the species", "atoms_like_it_with_itself": 1, "bond_lengths_ang": {"Al": [2.39, 2.39, 2.49, 2.5, 2.5, 2.56], "Ni": [2.73, 2.76, 2.94, 2.96], "species W": [2.51]}, "height_over_the_clean_face's_outermost_heavy_atom_ang": -0.2, "binding_energy_eV": {"r²SCAN": 853.07, "RPBE": 853.02, "PBEsol": 853.01}, "shifts": [{"from": "the substrate's own line", "eV": {"r²SCAN": 0.19, "RPBE": 0.15, "PBEsol": 0.14}, "initial-state_part_in_r²SCAN_eV": 0.25, "final-state_part_in_r²SCAN_eV": -0.06}], "in_r²SCAN": {"bader_charge_without_and_with_the_hole_e": [-1.93, -1.21], "correction_for_the_hole's_images_already_included_eV": 0.0}}, {"line": "Al 2p3/2", "atom": "Al7", "which_is": "surface Al bonded to 6 Ni and 3 Al, and to Cl of the species", "atoms_like_it_with_itself": 1, "bond_lengths_ang": {"Ni": [2.49, 2.49, 2.49, 2.54, 2.62, 2.63], "Al": [2.88, 2.88, 3.01], "species Cl": [2.4]}, "height_over_the_clean_face's_outermost_heavy_atom_ang": 0.1, "binding_energy_eV": {"r²SCAN": 72.89, "RPBE": 72.9, "PBEsol": 72.88}, "shifts": [{"from": "the substrate's own line", "eV": {"r²SCAN": 0.47, "RPBE": 0.42, "PBEsol": 0.43}, "initial-state_part_in_r²SCAN_eV": 0.54, "final-state_part_in_r²SCAN_eV": -0.07}], "in_r²SCAN": {"bader_charge_without_and_with_the_hole_e": [1.73, 0.29], "correction_for_the_hole's_images_already_included_eV": 0.0}}, {"line": "Al 2p3/2", "atom": "Al8", "which_is": "surface Al bonded to 6 Ni and 2 Al, and to Cl of the species", "atoms_like_it_with_itself": 1, "bond_lengths_ang": {"Ni": [2.49, 2.49, 2.5, 2.57, 2.62, 2.63], "Al": [2.88, 2.9], "species Cl": [2.27]}, "height_over_the_clean_face's_outermost_heavy_atom_ang": 0.1, "binding_energy_eV": {"r²SCAN": 72.83, "RPBE": 72.84, "PBEsol": 72.82}, "shifts": [{"from": "the substrate's own line", "eV": {"r²SCAN": 0.4, "RPBE": 0.37, "PBEsol": 0.37}, "initial-state_part_in_r²SCAN_eV": 0.44, "final-state_part_in_r²SCAN_eV": -0.04}], "in_r²SCAN": {"bader_charge_without_and_with_the_hole_e": [1.8, 0.41], "correction_for_the_hole's_images_already_included_eV": 0.0}}, {"line": "Al 2p3/2", "atom": "Al9", "which_is": "surface Al bonded to 6 Ni and 2 Al, and to O of the species", "atoms_like_it_with_itself": 1, "bond_lengths_ang": {"Ni": [2.46, 2.49, 2.56, 2.56, 2.63, 2.65], "Al": [2.86, 2.91], "species O": [1.92]}, "height_over_the_clean_face's_outermost_heavy_atom_ang": 0.2, "binding_energy_eV": {"r²SCAN": 72.9, "RPBE": 72.91, "PBEsol": 72.89}, "shifts": [{"from": "the substrate's own line", "eV": {"r²SCAN": 0.48, "RPBE": 0.43, "PBEsol": 0.43}, "initial-state_part_in_r²SCAN_eV": 0.48, "final-state_part_in_r²SCAN_eV": 0.0}], "in_r²SCAN": {"bader_charge_without_and_with_the_hole_e": [1.83, 0.47], "correction_for_the_hole's_images_already_included_eV": 0.0}}], "agreement_of_the_functionals": {"shifts_whose_sign_they_agree_on": 9, "shifts_whose_sign_they_disagree_on": 0, "their_mean_span": "0.14 eV, or 7% of the shifts' mean size"}, "clean_face's_top_atoms'_binding_energies_in_r²SCAN_eV": ["Al bonded to 6 Ni and 4 Al, 0.0 Å deep: 72.25", "Ni bonded to 6 Al and 4 Ni, 0.2 Å deep: 852.50", "Al bonded to 8 Ni and 6 Al, 2.1 Å deep: 72.27", "Ni bonded to 8 Al and 6 Ni, 2.1 Å deep: 852.83"], "structure": {"about": "In Å, with z along the outward normal. The atoms with lines are numbered, and the rest of the species and the slab's nearest atoms follow.", "cell_ang": [[11.43, 0.0, 0.0], [-5.715, 8.082, 0.0], [0.0, 0.0, 21.0]], "atoms": ["W1 0.00 0.00 0.00", "Cl2 1.99 -1.85 0.08", "Cl3 1.82 1.61 0.17", "O4 -1.19 1.27 -0.27", "Cl5 0.35 -0.27 2.28", "Ni6 0.33 -0.29 -2.47", "Al7 -1.12 -2.28 -2.14", "Al8 1.76 -2.31 -2.13", "Al9 -1.15 1.77 -2.12", "Cl -1.44 -1.92 0.21", "Al 1.76 1.75 -2.17", "Al -1.11 -0.27 -4.37", "Al 1.76 -0.27 -4.37", "Ni -2.53 3.77 -2.51", "Ni -2.52 -4.31 -2.51", "Ni 0.31 -4.29 -2.50", "Ni 0.30 3.75 -2.51", "Ni -2.63 -0.27 -2.54", "Ni 3.27 -0.27 -2.52", "Ni -2.52 -2.28 -4.37", "Ni 3.16 -2.29 -4.34", "Ni -2.52 1.75 -4.36", "Ni 0.32 -2.28 -4.34", "Ni 0.32 1.74 -4.33", "Al -4.00 1.78 -2.29", "Al -4.00 -2.31 -2.30", "Al 4.65 -2.31 -2.29", "Al -3.97 3.77 -4.39", "Al -1.10 -4.31 -4.40", "Al -1.11 3.77 -4.40"]}, "run_times": ["the ground state of a slab in VASP, in PBEsol and then RPBE and then r²SCAN (70 atoms): 4,223 s on 16 vCPUs (Intel Xeon).", "a core hole of a slab in VASP, in PBEsol and then RPBE and then r²SCAN, 9 runs (70 atoms): 2,544 to 5,817 s each on 16 vCPUs (AMD EPYC, Intel Xeon)."]}